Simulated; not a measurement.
{"film": "amorphous Ga–Zn oxide (Ga:Zn = 5:1)", "defect": "an oxygen vacancy", "method": "Plane-wave PAW DFT in VASP 6.6.1, with the potentials In_d, Ga_d_GW, Zn, O and H, at 450 eV, in a periodic amorphous cell of about 72 metal atoms, made self-consistent at the one k-point (¼, ¼, ¼). Each run begins with a rough one in PBEsol, which in a charged cell gives a BRMIX warning, as it starts from neutral atoms. Every run is a single point at a structure that r²SCAN relaxed in our DFT code, in a cell that a learned potential had quenched. A defect's structure is a minimum from a search about one site. It needn't be the lowest there, nor its charge the stable one. The cell has one defect for about 100 O, and a uniform background cancels any charge. Its O are matched to the perfect film's by the least movement, which also names any vacant site, and a distance from the defect is from the nearest of that site and its H. The O K edge is the absorption of X-rays by one O's 1s electron, in the dipole approximation, as the mean of three polarisations. The cell is made self-consistent, without spin, with a whole 1s electron or half of one taken from that O and from the cell, in the meta-GGA r²SCAN or LAK. With that density held, the empty levels are found at four special k-points. A line's energy is its level, plus the cost in total energy of the whole hole in the same functional, plus one constant for each method, which puts crystalline ZnO's highest peak at 537.6 eV, the median of seven published spectra, which span 1.1 eV. Lines are Gaussians, 1 eV wide at half height, and there are no vibrations or excitations of a second electron. Everything is for 528 to 548 eV. The edge is where the cross-section first reaches 0.25 Mb, the mean energy is weighted by it, and a peak is a maximum that stands out by 3% of the highest. An initial-state shift is the depth of r²SCAN's 1s level with no hole, less the mean in the perfect cell. For that, the levels of the half of the atoms that lie furthest from the defect are aligned with the perfect cell's. The O is the hydroxyl's, or at a vacancy the one within 4 Å whose level the vacancy changes most, up or down. It's compared with the O at the same site of the perfect film. A film's spectrum would be the mean over all its O. The initial-state shifts aren't corrected for the charged defect's periodic images or background. In, Ga and Zn count as bonded to O within 2.65, 2.35 and 2.5 Å, and to H within 2.45, 2.2 and 2.25, and H to O within 1.3.", "film's_making": "The film is modelled by 8 cubic, periodic and stoichiometric cells of 174 atoms, with no surface and no hydrogen of their own. A learned potential cooled each from a melt, at 10 K/ps from 1,900 to 700 K, at no pressure. r²SCAN relaxed the cells to zero pressure, though a cube keeps a shear stress of about 1 GPa, and aged them: it put a vacancy (neutral, and +2) or a proton at each O, or a hydride beside each metal atom, relaxed, undid that and relaxed again, and kept any form that was over 0.04 eV lower with no O–O or metal–metal bond. A wider search can still find lower ones. A sputtered or ALD film isn't made so, and its structure may differ.", "known_errors": "At three sites in r²SCAN with a whole hole, a 3×3×3 mesh in place of the four k-points changed the cross-section by 1% on average, and moved the edge and peaks by at most 0.1 eV, though a faint peak can come or go. No larger cell was tried, and no second code has repeated a spectrum.", "lab_check": "Six measured peaks of crystalline β-Ga₂O₃, In₂O₃ and Mg(OH)₂ were compared with our nearest ones. On the scale that we had fixed beforehand, from the highest peaks of ZnO and MgO, r²SCAN's with a whole hole were 1.0 eV off on average, or 30% of the peaks' spacing, which misses our bar of 15%. That matched different peaks of MgO, so after seeing the spectra we set the scale here on ZnO alone. On it the miss is 0.5 eV (15%) with a whole hole in either functional, which is no fresh test. Half a hole does as well on the oxides, but gives no separate first peak in the hydroxide. The heights weren't checked, and we found no measured spectrum of a film like these or of a defect.", "series": "O K edges: oxygen vacancies in amorphous Ga–Zn oxide (Ga:Zn = 5:1)", "cell": {"name": "cell 3, site 162", "atoms_with_no_defect": "Ga60 Zn12 O102", "side_Å": 12.83, "film's_density_g/cm³": 5.2}, "charge": "+2", "metals_about_the_vacant_site_in_the_perfect_film": "Ga3", "atoms_within_4_Å_of_the_defect_or_described_below,_by_their_numbers_in_this_cell,_xyz_in_Å": "the vacant site: 0.00 0.00 0.00; Ga 57: 0.96 1.39 -1.38; O 161: 1.87 1.25 0.17; O 122: 0.83 -0.44 2.33; Ga 52: -0.84 0.44 2.33; Ga 23: 2.31 -0.36 1.05; O 120: -1.09 -2.21 -1.01; O 126: -0.16 2.70 -0.64; O 91: 0.55 0.33 -2.77; O 158: 1.75 -2.29 0.77; Ga 44: 0.46 -3.03 -0.42; Zn 69: -0.20 -1.46 -2.77; O 113: 0.08 2.05 2.61; Ga 2: 0.26 3.14 1.09; O 89: -1.81 -1.10 2.58; O 73: -2.25 1.70 2.07; O 96: 3.45 -0.84 -0.44; O 132: 1.38 -2.70 -1.97; O 128: -2.58 0.98 -2.79", "O": "atom 161", "is": "the most changed O within 4 Å", "neighbours_(and_how_many_O_each_metal_has)": "Ga at 1.81 Å (4 O), Ga at 1.89 Å (5 O), Ga at 2.03 Å (5 O)", "from_the_defect_Å": 2.26, "in_the_perfect_film": "Ga at 1.87 Å (5 O), Ga at 1.93 Å (5 O), Ga at 1.95 Å (5 O)", "moved_from_there_Å": 0.41, "initial-state_shift_in_r²SCAN_eV": 0.46, "of_which_the_change_from_the_perfect_film_eV": 0.76, "absorption_in_the_perfect_film": {"cross-section_in_Mb_at_every_0.5_eV_from_528_eV": {"r²SCAN, whole hole": "0.00 0.00 0.00 0.00 0.00 0.00 0.00 0.02 0.07 0.20 0.46 0.85 1.23 1.25 0.97 0.80 0.77 0.71 0.61 0.60 0.64 0.65 0.66 0.69 0.68 0.62 0.58 0.59 0.60 0.58 0.50 0.40 0.37 0.37 0.38 0.40 0.41 0.39 0.39 0.40 0.40", "r²SCAN, half a hole": "0.00 0.00 0.00 0.00 0.00 0.00 0.02 0.05 0.11 0.21 0.36 0.64 0.99 1.10 1.03 1.02 0.98 0.84 0.74 0.76 0.81 0.76 0.70 0.74 0.80 0.78 0.72 0.71 0.76 0.76 0.65 0.54 0.48 0.46 0.49 0.50 0.48 0.46 0.46 0.46 0.45", "LAK, whole hole": "0.00 0.00 0.00 0.00 0.00 0.00 0.00 0.02 0.08 0.22 0.48 0.86 1.19 1.16 0.92 0.78 0.76 0.69 0.59 0.57 0.61 0.64 0.64 0.65 0.63 0.59 0.56 0.56 0.57 0.56 0.50 0.41 0.37 0.36 0.37 0.40 0.42 0.40 0.39 0.39 0.40"}, "peaks_in_eV_(and_Mb)": {"r²SCAN, whole hole": "534.2 (1.30), 539.6 (0.70)", "r²SCAN, half a hole": "534.4 (1.11), 538.0 (0.81), 540.1 (0.80), 542.2 (0.78), 545.3 (0.50)", "LAK, whole hole": "534.2 (1.23), 539.5 (0.65)"}, "edge_eV": {"r²SCAN, whole hole": 532.63, "r²SCAN, half a hole": 532.67, "LAK, whole hole": 532.57}, "mean_energy_eV": {"r²SCAN, whole hole": 539.02, "r²SCAN, half a hole": 539.39, "LAK, whole hole": 539.02}}, "absorption_with_the_defect": {"cross-section_in_Mb_at_every_0.5_eV_from_528_eV": {"r²SCAN, whole hole": "0.00 0.00 0.00 0.00 0.00 0.00 0.01 0.06 0.16 0.29 0.56 0.85 0.98 0.99 0.92 0.88 0.84 0.60 0.48 0.48 0.48 0.57 0.65 0.70 0.77 0.81 0.79 0.75 0.66 0.56 0.53 0.46 0.38 0.34 0.36 0.41 0.43 0.41 0.41 0.45 0.45", "r²SCAN, half a hole": "0.00 0.00 0.00 0.00 0.00 0.00 0.01 0.04 0.12 0.28 0.49 0.71 0.88 1.04 1.02 0.95 0.94 0.80 0.63 0.52 0.54 0.62 0.71 0.80 0.89 0.90 0.90 0.92 0.84 0.77 0.71 0.58 0.46 0.44 0.47 0.51 0.50 0.47 0.51 0.54 0.52", "LAK, whole hole": "0.00 0.00 0.00 0.00 0.00 0.00 0.03 0.12 0.21 0.33 0.59 0.81 0.88 0.92 0.89 0.87 0.76 0.54 0.47 0.46 0.47 0.57 0.65 0.69 0.74 0.75 0.73 0.72 0.65 0.55 0.50 0.44 0.38 0.35 0.37 0.42 0.44 0.42 0.41 0.43 0.43"}, "peaks_in_eV_(and_Mb)": {"r²SCAN, whole hole": "534.3 (0.99), 540.5 (0.81)", "r²SCAN, half a hole": "534.7 (1.06), 541.3 (0.92), 545.7 (0.51)", "LAK, whole hole": "534.5 (0.92), 540.3 (0.75), 545.9 (0.44)"}, "edge_eV": {"r²SCAN, whole hole": 532.39, "r²SCAN, half a hole": 532.43, "LAK, whole hole": 532.25}, "mean_energy_eV": {"r²SCAN, whole hole": 539.19, "r²SCAN, half a hole": 539.57, "LAK, whole hole": 539.18}}, "change_from_the_perfect_film_eV": {"edge": {"r²SCAN, whole hole": -0.24, "r²SCAN, half a hole": -0.24, "LAK, whole hole": -0.32}, "mean energy": {"r²SCAN, whole hole": 0.17, "r²SCAN, half a hole": 0.18, "LAK, whole hole": 0.16}}, "run_times": ["r²SCAN ground state, with core levels and field gradients, in VASP, 2 runs (173 to 174 atoms): 516 to 633 s each on 16 vCPUs (Intel Xeon).", "r²SCAN single point with a core hole, and its absorption at that density, in VASP, 2 runs (173 to 174 atoms): 1,660 to 1,826 s each on 16 vCPUs (Intel Xeon).", "r²SCAN single point with half a core hole, and its absorption at that density, in VASP, 2 runs (173 to 174 atoms): 1,669 to 1,769 s each on 16 vCPUs (Intel Xeon).", "LAK single point with a core hole, and its absorption at that density, in VASP, 2 runs (173 to 174 atoms): 1,927 to 2,292 s each on 16 vCPUs (AMD EPYC, Intel Xeon).", "LAK ground state, with core levels and field gradients, in VASP, 2 runs (173 to 174 atoms): 665 to 812 s each on 16 vCPUs (AMD EPYC)."]}